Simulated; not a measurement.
{"formula": "BaWO4", "space_group": "I4_1/a", "property": "the volume at which its energy is least, and the bulk modulus", "method": {"name": "AFQMC on the volume, starting from the crystal as relaxed in r²SCAN", "program": "Our DFT code; VASP 6.6.1", "by_quantity": ["volume: AFQMC; in a supercell of 12 atoms, carried to the infinite crystal by the RPA"], "in_general": "Auxiliary-field quantum Monte Carlo (AFQMC), without a constraint, in a supercell of up to 168 electrons, carried to the infinite crystal by Hartree–Fock and the random-phase approximation (RPA). It takes three volumes, without vibrations. For twelve simple crystals its volumes lay 0.9% above the measurements in Goldzak et al. (2022) on average, and r²SCAN's 1.2%. Its bulk moduli missed by 2% (at most 8%), and r²SCAN's by 3%. Our DFT code does the random walk, with harder atomic datasets than a ground state's, at their own cutoff. VASP gives Hartree–Fock and the RPA. Our own scripts choose the supercells, extrapolate in the basis and the k-mesh, and add the parts.", "caveats": ["Our DFT code calculated the energy by auxiliary-field quantum Monte Carlo (AFQMC) at 15.24, 16.84 and 18.61 Å³ per atom, in a supercell of 12 atoms at one k-point, with a basis made from PBEsol's orbitals. VASP carried it to the infinite crystal by the random-phase approximation (RPA) on Hartree–Fock orbitals. The cell's shape changes as it does under a slight pressure in r²SCAN. At each volume, r²SCAN relaxed the atoms.", "The errors are judged from the walk's noise, and from our tests on other crystals against measurements and in larger supercells."]}, "notes": ["Our DFT code calculated the energy by auxiliary-field quantum Monte Carlo (AFQMC) at 15.24, 16.84 and 18.61 Å³ per atom, in a supercell of 12 atoms at one k-point, with a basis made from PBEsol's orbitals. VASP carried it to the infinite crystal by the random-phase approximation (RPA) on Hartree–Fock orbitals. The cell's shape changes as it does under a slight pressure in r²SCAN. At each volume, r²SCAN relaxed the atoms.", "The errors are judged from the walk's noise, and from our tests on other crystals against measurements and in larger supercells. The curve's shape is r²SCAN's: the volume takes only its slope from AFQMC, and the bulk modulus its curvature too."], "caution": "Some of these results are doubtful; see the notes after them.", "values": {"volume_by_AFQMC_in_Å³_per_atom": 16.52, "correction_by_AFQMC_to_the_volume_in_%": -1.9, "bulk_modulus_by_AFQMC_in_GPa": null}, "structure": {"origin_choice": 2, "cell": {"a": 5.644, "c": 12.687}, "sites": [["Ba", "4a", 0, 0.25, 0.125], ["W", "4b", 0, 0.25, 0.625], ["O", "16f", 0.125, 0.0196, 0.7036]], "relaxed_in": "r²SCAN", "starting_structure": "a calculated one from the Materials Project"}, "notes_on_the_results": {"notes": ["Volume by AFQMC: 16.52 ± 0.57 Å³ per atom, with the atoms at rest, which is 1.9% smaller than r²SCAN's 16.84. The difference is no more than the error, so it doesn't settle which volume is the larger.", "Bulk modulus by AFQMC: no value, since its error is over 15%. The three energies give 69 ± 11 GPa, which is too unsure to count as a value.", "From the smallest volume to the largest, AFQMC's energy changes by 19 meV per atom, and r²SCAN's by −6. Of AFQMC's, Hartree–Fock gives −78, the RPA's correlation 90 and the walk 7.", "Found in the same way, and set against r²SCAN's, the volume with Hartree–Fock alone is over 5% larger, and with the RPA on Hartree–Fock orbitals it is about 1% smaller.", "VASP's atomic dataset for W has the 4f shell in the core. In our tests of the RPA that made two programs' exact exchange differ more than usual, and the errors allow for it.", "No volume for a crystal with W was among our tests of AFQMC, so the error may be larger."], "on_the_method": {"caveats": ["No volume for a crystal with W was among our tests of AFQMC, so the error may be larger.", "VASP's atomic dataset for W has the 4f shell in the core. In our tests of the RPA that made two programs' exact exchange differ more than usual, and the errors allow for it."], "uncertainty_of_the_calculation": {"volume": "0.57 Å³ per atom"}}}, "run_times": {"this_calculation": ["Our DFT code, PBEsol ground state (12 atoms, 18 k-points): 5 s on 4 vCPUs (AMD EPYC).", "Our DFT code, r²SCAN relaxation in a fixed cell, 5 runs (12 atoms, 200 k-points): from 12 s (4 steps) to 21 s (5 steps) on 16 vCPUs, summing to 82 s.", "Our DFT code, free-projection AFQMC energy with its PBEsol orbitals, 3 runs (12 atoms, 1 k-point, 76 correlated electrons, 247 orbitals): from 28 min (statistical error of 1.0 meV per atom) to 38 min (statistical error of 1.6 meV per atom) on 32 vCPUs (Intel Xeon), summing to 98 min."]}}